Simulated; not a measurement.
{"material": "amorphous B₆₁Al₃₉ oxide", "family": "silicate glasses and oxynitrides", "design": {"base": "B", "second": "Al", "second_percent": 39, "third": null, "third_percent": 0, "fourth": null, "fourth_percent": 0, "nitrogen": 0}, "nominal_atomic_percent": {"Al": 15.6, "B": 24.4, "O": 60.0}, "method": "One cell of this glass, which learned potentials quenched from the melt and DFT then relaxed. One cell's values scatter about the glass's. Springs kept the hot anions from pairing. So fast a quench leaves more disorder than a real glass has, and the composition may really crystallise or unmix. VASP then calculated the cells in r²SCAN+rVV10 at one k-point, without spin. A cell counts as relaxed if no force is over 0.15 eV/Å. A learned potential proposes how the ions follow a strain or a field, and directions in which it slides are pinned. That can leave one cell's modulus a fifth too high. The moduli are Voigt's averages, an upper bound. Neighbours are counted within 1.32 times the cation's usual distance to its three nearest anions, and their means are over the cations. The mean bond length averages each kind of bond's median. The formation energy is from the elements' crystals and molecules, whose runs had their own cutoff and k-meshes, with no correction. The electrons' responses are plain r²SCAN's. The spectrum is of independent electrons on a finer mesh, with the empty bands raised by HSE06's shift. Tauc's line is fitted where α is 30,000 to 200,000 per cm, and no gap is given where it ends well below the cells' lowest transitions. The index is at 633 nm, from ε∞ in a finite field, with that spectrum's dispersion.", "check_against_measurements": {"summary": "Against measurements on dense films and bulk glasses of oxides and oxynitrides, this method's mean error, and its root-mean-square error in a change, were: density 1% low and 5% (45 cases); Young's modulus 18% low and 21% (29 cases); index 1% high and 3% (34 cases); dielectric constant κ 3% low and 37% (76 cases); Tauc gap 13% low and 23% (31 cases, and 1 with no value). Over amorphous materials of all sorts, they were 1% high and 2% for 50 bond lengths, and 1% high and 13% for 53 coordination numbers. No formation energy or thermal conductivity was compared.", "properties": {"density": {"bar": "met", "least_change_taken_as_resolved": "12%"}, "Young's modulus": {"bar": "missed, with an error in a change of 21% (23% among films), against a bar of 11% and 64% for predicting no change", "least_change_taken_as_resolved": "26%"}, "refractive index": {"bar": "missed, with an error in a change of 4.1% among films, against a bar of 3.5% and 19% for predicting no change", "least_change_taken_as_resolved": "7%"}, "dielectric constant κ": {"bar": "missed, with an error in a change of 37% (45% among films), against a bar of 15% and 90% for predicting no change", "least_change_taken_as_resolved": "57%"}, "Tauc gap": {"bar": "missed, with an error in a change of 23%, against a bar of 9% and 39% for predicting no change", "least_change_taken_as_resolved": "26%"}, "mean bond length": {"bar": "missed, with an error in a change of 2.7% among films, against a bar of 2% and 22% for predicting no change", "least_change_taken_as_resolved": "4%"}, "mean coordination number": {"bar": "missed, with an error in a change of 13% (15% among films), against a bar of 10% and 69% for predicting no change", "least_change_taken_as_resolved": "17%"}}}, "atoms_in_the_cell": {"Al": 16, "B": 24, "O": 60}, "density_g_per_cm3": 2.631, "mean_coordination": 3.825, "mean_bond_length_angstrom": 1.607, "formation_energy_ev_per_atom": -2.799, "failures": ["It gave no elastic constants."], "structure_from_the_learned_potential": {"cubic_cell_side_angstrom": 10.167, "positions_angstrom": {"Al": [[5.845, 9.742, 1.329], [9.479, 5.458, 0.278], [6.293, 1.738, 0.303], [6.395, 1.71, 6.241], [9.418, 5.486, 7.262], [6.991, 5.98, 5.732], [4.093, 8.621, 6.926], [1.697, 1.083, 5.511], [8.709, 7.959, 2.142], [7.985, 1.649, 3.034], [3.138, 8.015, 4.391], [0.099, 7.757, 9.351], [3.536, 1.985, 1.644], [3.738, 7.862, 9.584], [5.417, 7.513, 2.287], [4.532, 4.712, 0.343]], "B": [[2.127, 4.789, 7.099], [7.046, 8.501, 6.855], [9.605, 6.753, 4.645], [3.736, 2.866, 4.242], [2.128, 4.416, 1.674], [9.12, 2.573, 10.044], [7.25, 4.298, 3.334], [4.534, 5.775, 7.632], [0.331, 0.467, 9.314], [0.344, 3.127, 6.727], [0.103, 3.058, 1.777], [2.013, 10.081, 2.876], [6.847, 5.281, 8.696], [3.95, 5.786, 2.761], [9.155, 0.989, 5.821], [2.127, 6.306, 0.158], [9.892, 0.019, 3.585], [6.137, 0.148, 8.405], [9.596, 8.889, 6.938], [1.287, 7.205, 6.278], [5.269, 9.804, 4.375], [7.155, 4.046, 0.704], [4.997, 4.239, 5.787], [2.494, 0.053, 8.121]], "O": [[7.422, 3.059, 3.835], [3.337, 4.984, 7.656], [6.981, 0.939, 1.818], [5.825, 3.525, 0.595], [2.48, 8.844, 3.042], [4.714, 1.06, 0.761], [6.709, 7.718, 5.842], [1.832, 7.559, 9.839], [1.047, 0.281, 3.968], [9.879, 6.056, 8.842], [9.468, 3.76, 7.226], [3.963, 4.068, 4.947], [2.261, 0.836, 1.968], [6.565, 0.037, 9.683], [2.63, 7.695, 6.082], [5.266, 9.324, 3.084], [5.999, 9.189, 7.506], [5.193, 5.57, 6.326], [7.506, 5.594, 7.559], [0.661, 7.299, 4.982], [9.729, 1.602, 9.41], [8.903, 0.693, 4.321], [2.513, 0.207, 6.784], [4.998, 5.703, 1.847], [0.443, 7.989, 7.324], [5.777, 1.331, 7.896], [8.067, 1.361, 6.484], [9.487, 2.09, 2.194], [3.449, 6.089, 10.134], [3.492, 9.334, 8.528], [9.413, 7.171, 0.737], [7.641, 4.495, 1.946], [4.406, 7.169, 7.981], [1.65, 0.666, 8.973], [1.662, 3.5, 6.949], [4.233, 6.857, 3.605], [1.211, 3.547, 2.322], [1.317, 5.414, 0.772], [7.576, 5.084, 9.888], [2.743, 5.251, 2.673], [4.379, 9.075, 5.207], [5.459, 5.187, 8.801], [6.998, 8.155, 1.824], [9.93, 9.447, 9.466], [7.787, 2.741, 10.159], [9.585, 9.426, 2.557], [5.959, 0.668, 4.865], [6.8, 5.325, 4.098], [4.273, 2.733, 3.028], [2.973, 1.915, 4.797], [4.716, 8.329, 0.796], [3.118, 3.648, 0.852], [1.208, 5.793, 6.761], [9.851, 3.647, 0.477], [0.21, 2.008, 5.899], [5.902, 3.356, 6.172], [8.321, 8.613, 7.362], [9.941, 9.979, 6.247], [9.059, 6.882, 3.451], [8.9, 6.088, 5.66]]}}, "structure_relaxed_by_dft": {"cubic_cell_side_angstrom": 10.138, "positions_angstrom": {"Al": [[5.837, 9.711, 1.329], [9.464, 5.445, 0.274], [6.259, 1.723, 0.258], [6.377, 1.714, 6.256], [9.385, 5.463, 7.229], [6.969, 5.992, 5.701], [4.055, 8.625, 6.908], [1.697, 1.064, 5.503], [8.7, 7.923, 2.126], [7.946, 1.645, 3.03], [3.12, 7.988, 4.375], [0.095, 7.735, 9.304], [3.521, 1.973, 1.617], [3.733, 7.851, 9.572], [5.42, 7.488, 2.298], [4.51, 4.701, 0.342]], "B": [[2.123, 4.757, 7.098], [7.029, 8.492, 6.809], [9.594, 6.706, 4.601], [3.727, 2.851, 4.228], [2.107, 4.41, 1.687], [9.093, 2.571, 9.996], [7.229, 4.292, 3.329], [4.523, 5.775, 7.615], [0.337, 0.48, 9.272], [0.333, 3.104, 6.727], [0.088, 3.044, 1.788], [2.001, 10.045, 2.855], [6.834, 5.29, 8.667], [3.951, 5.761, 2.767], [9.126, 0.979, 5.808], [2.114, 6.298, 0.164], [9.861, 0.014, 3.58], [6.131, 0.13, 8.398], [9.573, 8.855, 6.923], [1.289, 7.167, 6.259], [5.247, 9.796, 4.37], [7.128, 4.022, 0.688], [4.979, 4.242, 5.771], [2.515, 0.079, 8.132]], "O": [[7.427, 3.063, 3.848], [3.337, 4.965, 7.645], [6.942, 0.959, 1.806], [5.793, 3.507, 0.561], [2.464, 8.803, 3.014], [4.688, 1.039, 0.732], [6.703, 7.73, 5.771], [1.824, 7.55, 9.802], [1.049, 0.275, 3.963], [9.859, 6.027, 8.804], [9.42, 3.739, 7.213], [3.955, 4.071, 4.914], [2.236, 0.84, 1.953], [6.564, 10.125, 9.671], [2.628, 7.666, 6.072], [5.257, 9.31, 3.082], [5.981, 9.179, 7.463], [5.179, 5.577, 6.305], [7.487, 5.607, 7.524], [0.672, 7.267, 4.954], [9.708, 1.612, 9.355], [8.866, 0.687, 4.313], [2.511, 0.192, 6.784], [4.998, 5.676, 1.848], [0.448, 7.951, 7.305], [5.784, 1.344, 7.934], [8.04, 1.335, 6.494], [9.452, 2.063, 2.186], [3.437, 6.079, 10.117], [3.512, 9.333, 8.537], [9.384, 7.162, 0.708], [7.606, 4.47, 1.935], [4.385, 7.17, 7.962], [1.667, 0.694, 8.979], [1.652, 3.466, 6.977], [4.231, 6.841, 3.605], [1.183, 3.554, 2.345], [1.296, 5.41, 0.781], [7.567, 5.074, 9.851], [2.734, 5.242, 2.678], [4.341, 9.067, 5.191], [5.447, 5.201, 8.78], [6.994, 8.134, 1.837], [9.908, 9.427, 9.392], [7.758, 2.729, 10.112], [9.562, 9.386, 2.555], [5.931, 0.688, 4.878], [6.763, 5.326, 4.079], [4.259, 2.698, 3.01], [2.977, 1.908, 4.815], [4.712, 8.296, 0.813], [3.091, 3.635, 0.849], [1.204, 5.754, 6.727], [9.819, 3.636, 0.479], [0.208, 1.994, 5.884], [5.866, 3.349, 6.178], [8.298, 8.574, 7.336], [9.921, 9.937, 6.22], [9.075, 6.802, 3.391], [8.877, 6.069, 5.629]]}}, "run_times": ["melt and quench on the learned potential PET-MAD-S 1.6 (with VASP's single points, to correct its pressure), 6 runs (100 atoms): 3,479 to 6,987 s each on 4 vCPUs (AMD EPYC, Intel Xeon).", "r²SCAN+rVV10 relaxation in VASP, 6 runs (100 atoms): 214 to 363 s each on 16 vCPUs (AMD EPYC).", "r²SCAN response to a field in VASP, 4 runs (100 atoms): 821 to 1,258 s each on 16 vCPUs (AMD EPYC, Intel Xeon).", "r²SCAN+rVV10 force constants in VASP, 4 runs (100 atoms): 453 to 634 s each on 16 vCPUs (AMD EPYC, Intel Xeon).", "r²SCAN+rVV10 elastic constants in VASP, 6 runs (100 atoms): 553 to 1,588 s each on 16 vCPUs (AMD EPYC, Intel Xeon).", "HSE06 levels in VASP, 4 runs (100 atoms): 97 to 132 s each on 16 vCPUs (AMD EPYC, Intel Xeon).", "r²SCAN optical spectrum in VASP, 4 runs (100 atoms): 289 to 516 s each on 16 vCPUs (AMD EPYC, Intel Xeon)."]}